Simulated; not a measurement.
{"formula": "NiFeTe2", "space_group": "P-4m2", "property": "band gap", "method": {"name": "HSE06, without phonons or spin–orbit coupling", "program": "dft", "known_error": "In our tests on 44 magnetic insulators of 3d metals, HSE06 missed the measured gap, mostly an edge of absorption, by 0.7 eV on average, and was usually too wide."}, "notes": ["Whether the gap is direct is judged in the zone of the magnetic cell, which is twice as large as the crystal's primitive cell and folds its bands.", "Spin–orbit coupling, which is left out, may narrow this gap.", "In our tests on 257 tellurides, it took 0.2 eV off the gap in the median, and up to 0.6.", "HSE06 can open a false gap in a magnetic chalcogenide, pnictide or intermetallic compound of V, Cr, Fe, Co or Ni that is really a metal, or make a real gap far too wide: in one of our tests three times the measured one.", "HSE06 with spin–orbit coupling isn't set up here for magnets.", "The remaining notes are on the crystal's structure and ground state.", "r²SCAN+rVV10 can give a metal moments that are too large, or that the real one lacks, and can choose the wrong order."], "caution": "Some of these results are doubtful; see the notes after them.", "values": {"band_gap_eV": 0.67, "gap_type": "indirect", "least_direct_gap_eV": 1.17, "band_gap_with_spin_orbit_eV": null}, "structure": {"cell": {"a": 3.8, "c": 6.243}, "sites": [["Ni", "1a", 0, 0, 0], ["Fe", "1b", 0.5, 0.5, 0], ["Te", "2g", 0, 0.5, 0.2733]], "relaxed_in": "r²SCAN+rVV10", "starting_structure": "a calculated one from the Alexandria database"}, "ground_state": {"method": "r²SCAN+rVV10", "program": "dft", "energy_above_hull_meV_per_atom": 58, "band_gap_eV": 0.0, "band_gap_with_spin_orbit_eV": 0.0, "magnetic_order": "antiferromagnetic"}, "notes_on_the_results": {"notes": ["HSE06's state is the lower of two that were found with the d or f orbitals filled differently, by 11 meV per atom.", "The moments change markedly in HSE06: one on Ni is 0.87 μB, against 0.00 μB in r²SCAN+rVV10.", "The structure was relaxed as a metal's, since r²SCAN+rVV10 leaves it no gap."]}, "run_times": {"this_property": ["HSE06 single point with band energies, 2 runs (8 atoms, 75 k-points, bands at 8 k-points, spin-polarised): 96 s to 2.0 min each on 16 vCPUs (AMD EPYC).", "PBEsol+U single point, 3 runs (8 atoms, 16 k-points, spin-polarised): 5 to 8 s each on 4 vCPUs (AMD EPYC), summing to 21 s.", "PBEsol+U search for the lowest filling of the orbitals (8 atoms, 16 k-points, spin-polarised, light settings): 1.8 min on 4 vCPUs (AMD EPYC).", "PBEsol+U single point (8 atoms, 16 k-points, spin-polarised): 11 s on 4 vCPUs (AMD EPYC).", "Together these used 67 vCPU-minutes."]}}